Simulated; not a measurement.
{"formula": "Sc3PS2", "space_group": "Immm", "property": "Bader charges", "method": {"name": "r²SCAN, with Bader's analysis of the density", "program": "our DFT code", "known_error": "In our tests on over 100 crystals, our DFT code's and VASP's mean charges of an element differed by 0.01 e in the median, and by about 0.3 e at most, in perchlorates, where our DFT code's match a calculation with all the electrons."}, "notes": ["A Bader charge is not an oxidation state: in a salt it's usually smaller, and in an alloy it also counts how the atoms share the space.", "Our own script averages the atoms' charges, and gives any maximum of the density on a bond between two like atoms of a non-metal or metalloid to those atoms.", "Electrons between the atoms, as in an electride, count as an atom's unless the density has a maximum there."], "values": {"mean_charges_e": {"Sc": 1.67, "P": -1.93, "S": -1.54}, "mean_basin_volumes_Å3": {"Sc": 10.6, "P": 26.6, "S": 25.0}}, "structure": {"cell": {"a": 3.712, "b": 5.234, "c": 11.173}, "sites": [["Sc", "2a", 0, 0, 0], ["Sc", "4i", 0, 0, 0.3401], ["P", "2d", 0.5, 0, 0.5], ["S", "4j", 0.5, 0, 0.1682]], "relaxed_in": "r²SCAN", "starting_structure": "a calculated one from the Alexandria database"}, "ground_state": {"method": "r²SCAN", "program": "our DFT code", "energy_above_hull_meV_per_atom": 0, "magnetic_order": "none"}, "run_times": {"this_property": ["Our DFT code, r²SCAN single point with Bader charges (6 atoms, 960 k-points): 12 s on 4 vCPUs (AMD EPYC)."]}}